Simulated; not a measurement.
{"formula": "Cs3AcU2S9", "space_group": "P-3m1", "property": "refractive index and optical absorption", "method": {"name": "r²SCAN with spin–orbit coupling, by independent particles, with the shift that would give HSE06's gap without the coupling, and without excitons, local fields or phonons", "program": "dft", "known_error": "In our tests it missed 15 measured gaps of compounds of Tl, Pb or Bi by 0.4 eV on average, mostly too low, and eight refractive indices were 4% too high."}, "notes": ["Each transition is smeared by 0.1 eV, which limits how well an onset is placed.", "The remaining notes are on the crystal's structure and ground state.", "The ground state's two gaps alone don't show whether spin–orbit coupling has inverted the bands.", "With spin–orbit coupling a gap in r²SCAN+rVV10 is usually too narrow, unless the bands are inverted, so it needn't be nearer the real one than the gap without."], "caution": "Some of these results are doubtful; see the notes after them.", "values": {"refractive_index_at_long_wavelengths": 2.78, "electronic_permittivity": 7.74, "refractive_index_at_589_nm": 2.74, "refractive_index_at_589_nm_by_polarisation": {"across c": 2.65, "along c": 2.9}, "birefringence_at_long_wavelengths": 0.113, "birefringence_at_589_nm": 0.25, "abbe_number": null, "onset_of_direct_absorption_at_1_per_μm_eV": 1.19, "onset_above_band_gap_eV": 0.12, "onset_of_direct_absorption_at_10_per_μm_eV": 1.4, "direct_absorption_at_589_nm_per_μm": 15, "efficiency_of_an_ideal_solar_cell_0.5_μm_thick_by_direct_absorption_percent": 28.8}, "structure": {"cell": {"a": 7.533, "c": 9.304}, "sites": [["Cs", "1a", 0, 0, 0], ["Cs", "2d", "1/3", "2/3", 0.3351], ["Ac", "1b", 0, 0, 0.5], ["U", "2d", "1/3", "2/3", 0.8434], ["S", "3e", 0.5, 0, 0], ["S", "6i", 0.178, 0.822, 0.6884]], "relaxed_in": "r²SCAN+rVV10", "starting_structure": "a calculated one from the Alexandria database"}, "ground_state": {"method": "r²SCAN+rVV10", "program": "dft", "energy_above_hull_meV_per_atom": 57, "magnetic_order": "none"}, "notes_on_the_results": {"notes": ["Every transition is moved up by 0.72 eV, which without the coupling would make the least direct gap 1.48 eV, as in HSE06. The coupling narrows r²SCAN's least direct gap by 0.29 eV, to 0.47 eV, which the shift makes 1.19 eV. It narrows r²SCAN's band gap by 0.29 eV, and the same change turns the 1.36 eV in HSE06 into 1.08 eV.", "All polarisations reach 1 per μm together, at 1.19 eV.", "Up to 8 eV, the mean ε₂, smoothed by 0.1 eV, has peaks of 7.2 at 1.6 eV, 5.5 at 2.4 eV and 5.1 at 4.7 eV.", "Light of 589 nm lies above the direct gap, so the index there is the real part of a complex one, which we haven't tested and which can change fast with the wavelength. The mean index doesn't rise from 656 nm to 486, where it is 2.42 and 2.22, so it has no Abbe number.", "Sunlight (AM1.5G) offers 44.7 mA/cm² above the band gap of 1.08 eV, of which a film 500 nm thick on a mirror, with no reflection at its front, absorbs 40.1 by direct transitions. With only the radiative loss of a perfect absorber with that gap, a film's efficiency would be 28.8%. That is as uncertain as the absorption near the edge.", "Without the coupling, by the same functional and shift, absorption would reach 1 per μm at 1.48 eV, which is 0.12 eV above its band gap of 1.36 eV; the spread between polarisations would be 0.16 eV; at 589 nm the absorption would be 30 per μm and the index 2.35; a film's efficiency would be 28.8%.", "With an empty 5f shell, the real absorption can begin far under HSE06's gap. UO₃'s begins about 1 eV under it (Wei et al., Chem. Sci. 16, 6744, 2025), and uranyl salts absorb from 2.5 eV (Skrodzki et al., Sci. Rep. 8, 11629, 2018), though our HSE06 gives UO₂F₂ a gap of 5.0 eV. The shift exceeds the unshifted direct gap with the coupling, so the strength of the absorption near the edge is uncertain. r²SCAN misplaces the f levels of uranium, so the transitions from or to them are unreliable.", "The remaining notes are on the crystal's structure and ground state.", "At its size, the gap in r²SCAN+rVV10 is typically 20 to 40% too narrow, by our tests, and can be under half the real one."]}, "run_times": {"this_property": ["r²SCAN single point, 2 runs (15 atoms): 49 s (18 k-points) and 96 s (100 k-points) on 4 vCPUs (Intel Xeon).", "r²SCAN single point with band energies (15 atoms, 4×4×4 k-mesh, bands at 38 k-points): 24 s on 16 vCPUs (Intel Xeon).", "r²SCAN single point with band energies (15 atoms, 4×4×4 k-mesh, bands at 3 k-points): 56 s on 4 vCPUs (Intel Xeon).", "HSE06 single point with band energies (15 atoms, 36 k-points, bands at 3 k-points): 3.0 min on 32 vCPUs (Intel Xeon).", "r²SCAN+SOC single point with band energies (15 atoms, 36 k-points, with a search for the band edges over many further k-points): 8.3 min on 16 vCPUs (Intel Xeon).", "r²SCAN+SOC ground state and band symmetries (15 atoms, 4×4×4 k-mesh): 66 s on 16 vCPUs (AMD EPYC).", "r²SCAN+SOC single point with independent-particle optics (15 atoms, 72 k-points, 1,944-point k-mesh for the optics, 232 empty bands): 59 min on 32 vCPUs (Intel Xeon).", "r²SCAN single point with independent-particle optics (15 atoms, 72 k-points, 1,944-point k-mesh for the optics, 116 empty bands): 5.1 min on 16 vCPUs (Intel Xeon).", "r²SCAN single point with independent-particle optics (15 atoms, 100 k-points, 116 empty bands, k·p interpolation between the k-points): 25 min on 4 vCPUs (Intel Xeon).", "Together these used 39 vCPU-hours."]}}